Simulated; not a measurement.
{"formula": "PdGeSeS2", "space_group": "C2/m", "property": "point defect", "of": {"defect": "Ge vacancy"}, "method": {"name": "HSE06 supercell at one k-point, with the atoms held where r²SCAN+rVV10 left them after a search in PBEsol, and corrected for its size", "program": "VASP 6.6.1, with our DFT code for the band gap and the permittivities, and pydefect 0.10.1 for the correction"}, "notes": ["Charges from +4 to −4 were calculated, in a supercell of 50 atoms whose images lie 10.1 Å apart. There, at one mean-value k-point, away from Γ, VASP relaxed 62 defect structures with PBEsol, and then, with r²SCAN+rVV10, the best at each charge that the defect held. A relaxation stops, often at its first step in the second functional, once it is predicted to gain under 4 meV more in the first or 8 meV in the second, and that gain is counted. One that runs out of steps may have up to 50 meV left. The size correction (after Kumagai and Oba) uses a static permittivity of 6.4 to 11.7 by axis.", "VASP then ran HSE06 on six of the defect's structures and on the perfect cell, with the atoms held. Those are the states that were stable in r²SCAN or might become so, and the hybrid hasn't tested any other charge. The valence-band top is the perfect cell's highest level, moved by r²SCAN's step from its k-point to the true top, and the gap of 2.0 eV is HSE06's by our DFT code.", "At a charge of −2 or above, the vacancy's holes can bond the anions around it in many ways. So further starting structures brought those anions together, or moved one towards the empty site. The most promising new structures, if any, were also relaxed in r²SCAN+rVV10, and count where it finds them clearly lower. A still lower one isn't ruled out.", "The remaining notes are on the crystal's structure and ground state.", "The gap in r²SCAN+rVV10 is typically 20 to 30% too narrow, by our tests."], "caution": "Some of these results are doubtful; see the notes after them.", "values": {"host_band_gap_eV": 2.04, "stable_charges": [2, 0, -1, -2], "further_charges_may_be_stable": true, "transition_levels": [{"charges": "+2/0", "above_valence_band_eV": 0.74, "below_conduction_band_eV": 1.3}, {"charges": "0/-1", "above_valence_band_eV": 1.23, "below_conduction_band_eV": 0.81}, {"charges": "-1/-2", "above_valence_band_eV": 1.27, "below_conduction_band_eV": 0.77}]}, "structure": {"cell": {"a": 14.324, "b": 3.502, "c": 9.364, "beta": 107.33}, "sites": [["Pd", "4i", 0.1174, 0, 0.4823], ["Ge", "4i", 0.4152, 0, 0.1904], ["Se", "4i", 0.4118, 0, 0.7071], ["S", "4i", 0.1294, 0, 0.9646], ["S", "4i", 0.3251, 0, 0.3476]], "relaxed_in": "r²SCAN+rVV10", "starting_structure": "a calculated one from the Open Quantum Materials Database"}, "ground_state": {"method": "r²SCAN+rVV10", "program": "our DFT code", "energy_above_hull_meV_per_atom": 2, "magnetic_order": "none"}, "notes_on_the_results": {"notes": ["As the Fermi level rises through the gap, the defect's charge goes from +2 to 0, then −1, then −2. (+2/0) lies 0.74 eV above the valence-band top and 1.30 eV below the conduction-band bottom. It takes more than one electron at once, but there the charge +1 lies 0.04 eV higher, so near that a negative U isn't shown. (0/−1) lies 1.23 eV above the valence-band top and 0.81 eV below the conduction-band bottom. (−1/−2) lies 1.27 eV above the valence-band top and 0.77 eV below the conduction-band bottom.", "Counting from the valence-band top, the study from r²SCAN+rVV10's energies, in the same gap, has (+2/+1) at 0.67 eV; (+1/0) at 0.70 eV; (0/−1) at 0.98 eV; (−1/−2) at 1.27 eV.", "At a charge of −2, one Se atom nearby moves 1.0 Å towards the site, and then has 1 S at 2.31 Å and 2 Pd at 2.43 Å. At a charge of −1, with one unpaired electron and 49% of the atoms' spin on one S, one Se atom nearby moves 1.1 Å towards the site, and then has 1 S at 2.28 Å and 2 Pd at 2.43 to 2.47 Å. At a charge of 0, one S atom nearby moves 2.3 Å, into the empty site, and then has 2 S at 2.05 to 2.13 Å and 1 Se at 2.30 Å. At a charge of +2, one S atom nearby moves 2.3 Å, into the empty site, and then has 2 S at 2.04 to 2.13 Å and 1 Se at 2.30 Å.", "At a charge of 0 and +2 it has in effect become S on Ge's site beside a vacancy of S. No barrier to that change was calculated, so a plain vacancy may persist, with other levels. Only the nearest neighbours are listed, so longer bonds may be left out.", "The charge −1 is stable by only 0.02 eV, which is within this method's error, so it may not be stable at all."], "on_the_method": {"known_error": "This sort of defect wasn't checked systematically, but donors' levels deeper than 0.1 eV were 0.3 eV from measured ones on average, and anion vacancies' 0.5 eV."}}, "run_times": {"this_property": ["Our DFT code, r²SCAN single point, 2 runs (10 atoms): 11 s (60 k-points) and 23 s (225 k-points) on 4 vCPUs (AMD EPYC).", "Our DFT code, r²SCAN single point with band energies (10 atoms, 60 k-points, bands at 104 k-points): 9 s on 16 vCPUs (AMD EPYC).", "Our DFT code, r²SCAN single point with band energies, 2 runs (10 atoms, 60 k-points): 13 s (bands at 26 k-points) and 16 s (bands at 32 k-points) on 4 vCPUs (AMD EPYC).", "Our DFT code, HSE06 single point with band energies (10 atoms, 60 k-points, bands at 5 k-points): 2.2 min on 16 vCPUs (Intel Xeon).", "Our DFT code, r²SCAN single point with band energies (10 atoms, 96 k-points, bands at 4 k-points): 10 s on 4 vCPUs (Intel Xeon).", "Our DFT code, r²SCAN DFPT Γ-point phonons, permittivity and Born charges with their ground state (10 atoms, 60 k-points, further k-points of its own for the field's response): 56 s on 16 vCPUs (Intel Xeon).", "pydefect, finite-size charge corrections, 69 runs: 2 to 3 s each on 4 vCPUs, summing to 2.5 min.", "Its runs, timed or not, include those on the perfect crystal, and the semilocal search for the defect's structures."]}}